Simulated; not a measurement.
{"formula": "Ce7Ir3", "space_group": "P6_3mc", "property": "a calculation that gave no result", "of": {"calculation": "small strains"}, "method": {"name": "small strains, for the crystal as relaxed in r²SCAN", "program": "The DFT code for the ground state"}, "notes": ["The remaining notes are on the crystal's structure and ground state.", "r²SCAN leaves the 4f electron of trivalent Ce at the Fermi level, which can make an insulator a metal. A partly filled 4f shell has several states in r²SCAN, and a calculation can end in one that is up to 0.1 eV per atom above the lowest.", "r²SCAN can give a metal moments that are too large, or that the real one lacks, and can choose the wrong order."], "caution": "The crystal's structure or ground state is in some doubt; see the notes after the results.", "structure": {"cell": {"a": 9.911, "c": 6.279}, "sites": [["Ce", "2b", "1/3", "2/3", 0], ["Ce", "6c", 0.1266, 0.8734, 0.2229], ["Ce", "6c", 0.4623, 0.5377, 0.5106], ["Ir", "6c", 0.1881, 0.8119, 0.7596]], "relaxed_in": "r²SCAN", "starting_structure": "a calculated one from the Materials Project"}, "ground_state": {"method": "r²SCAN", "program": "dft", "energy_above_hull_meV_per_atom": 0, "magnetic_order": "ferrimagnetic", "kind_of_order_is_decided_in_this_method": false}, "notes_on_the_results": {"notes": ["A strained cell's electrons did not reach self-consistency.", "The remaining notes are on the crystal's structure and ground state.", "The magnetic order is undecided, since the lowest states are too close to rank with confidence.", "In its magnetic order, a distortion strains the crystal by up to 0.8% and shifts atoms by up to 0.09 Å, which is averaged out in the structure that is given."]}, "run_times": {"this_calculation": ["r²SCAN relaxation in a fixed cell for the elastic constants, with its SCF unconverged, 10 runs (20 atoms, 200 k-points, spin-polarised): 11 to 68 min each on 16 vCPUs, summing to 6.0 h."]}}